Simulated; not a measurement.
{"material": "amorphous Fe₄₆Ni₃₉B₁₅", "nominal_atomic_percent": {"B": 15.0, "Fe": 46.0, "Ni": 39.0}, "how_its_cells_were_made": "The learned potential PET-OMat-S 1.0 cooled 4 melts of about 100 atoms (starting temperature 2500 to 2700 K) at 69 to 74 K/ps, with its pressure corrected to DFT's, to 45% of their starting temperature, and then to 300 K in a few ps. VASP, in r²SCAN at one k-point, with collinear spin from a ferromagnetic start, then relaxed each glass's atoms and volume at 0 K. So fast a quench leaves more disorder than a real glass has, and the composition may really crystallise or unmix.", "cell": "Number 1 of 4. One cell's values scatter about the glass's.", "atoms_in_the_cell": {"B": 14, "Fe": 45, "Ni": 38}, "structure": {"method": "A learned potential's quench, relaxed in r²SCAN by VASP.", "cubic_cell_side_angstrom": 10.084, "positions_angstrom": {"B": [[5.62, 6.1, 3.47], [7.28, 1.85, 9.03], [9.47, 3.03, 3.92], [0.5, 0.46, 2.3], [0.25, 7.22, 5.19], [2.75, 8.45, 9.78], [6.11, 6.52, 0.43], [3.88, 1.24, 2.03], [6.12, 3.29, 6.19], [1.68, 5.03, 8.81], [2.89, 0.05, 6.96], [6.63, 7.52, 6.03], [2.08, 4.27, 3.13], [8.2, 0.44, 8.46]], "Fe": [[7.75, 8.46, 7.67], [5.3, 0.87, 0.42], [3.73, 2.92, 3.27], [3.16, 1.41, 5.23], [3.01, 1.89, 8.17], [2.29, 7.04, 5.29], [9.95, 0.79, 4.32], [9.83, 7.09, 1.34], [7.74, 8.03, 0.29], [8.5, 8.48, 4.94], [8.66, 6.52, 6.47], [5.51, 4.77, 9.56], [4.9, 7.24, 1.88], [2.58, 0.95, 0.38], [7.93, 5.37, 0.47], [1.36, 2.79, 4.48], [7.81, 4.28, 2.71], [9.57, 4.52, 8.1], [1.42, 9.91, 8.57], [4.19, 9.05, 5.63], [3.3, 8.17, 3.49], [5.77, 5.27, 6.97], [7.17, 6.01, 4.72], [2.77, 4.64, 5.14], [7.58, 2.74, 4.53], [1.59, 9.31, 5.42], [8.88, 9.34, 2.16], [9.08, 3.19, 0.38], [4.68, 6.55, 5.3], [6.01, 2.1, 2.58], [4.07, 2.9, 0.7], [9.68, 1.93, 8.32], [1.61, 3.64, 7.02], [3.81, 9.26, 1.33], [7.28, 6.92, 2.33], [0.73, 8.51, 3.36], [3.41, 5.81, 7.32], [5.53, 4.74, 1.83], [0.2, 8.27, 7.15], [7.3, 0.32, 3.84], [7.3, 1.76, 6.9], [1.03, 6.04, 7.0], [1.57, 2.5, 1.91], [2.63, 4.79, 1.06], [10.08, 4.84, 5.12]], "Ni": [[5.39, 2.55, 8.57], [1.2, 1.25, 6.59], [5.53, 1.79, 4.98], [5.23, 7.8, 7.49], [1.4, 3.06, 9.58], [7.78, 0.63, 0.44], [7.86, 4.29, 6.28], [0.12, 4.28, 2.52], [1.37, 6.15, 3.32], [6.73, 2.97, 0.58], [9.52, 2.64, 6.02], [1.18, 9.09, 0.95], [2.3, 0.42, 3.13], [3.44, 4.1, 8.82], [0.35, 5.15, 0.24], [1.49, 7.04, 9.26], [7.45, 3.8, 8.53], [2.47, 7.16, 1.44], [9.19, 6.56, 3.63], [9.3, 6.82, 8.9], [9.43, 9.26, 9.32], [3.95, 6.65, 9.56], [6.51, 9.63, 5.97], [0.15, 1.11, 0.45], [5.44, 4.22, 4.42], [6.39, 9.31, 1.91], [6.0, 8.17, 4.05], [4.76, 0.9, 6.94], [3.9, 9.76, 8.81], [6.29, 0.07, 8.47], [2.75, 8.13, 7.48], [5.53, 8.38, 9.86], [6.98, 6.41, 8.61], [3.67, 5.62, 3.17], [4.73, 0.13, 3.48], [8.84, 1.87, 2.41], [4.18, 3.36, 6.55], [9.1, 0.16, 6.57]]}}, "density": {"method": "The volume that VASP's r²SCAN gave after the learned potential's quench.", "known_error": "Against 31 measured amorphous metals it was 3% high on average, and its root-mean-square error in a change was 9%.", "g_per_cm3": 7.93}}